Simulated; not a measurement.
{"formula": "NaB15", "space_group": "Imma", "property": "an insulator's band gap by Slater's half-occupation idea, a semilocal stand-in for GW", "method": {"name": "the DFT-1/2 method, starting from the crystal as relaxed in r²SCAN", "program": "VASP 6.6.1; Quantum ESPRESSO 7.5 for the free atoms' tabulated potentials", "run_in": "PBEsol-1/2", "in_general": "Ferreira, Marques and Teles's method (2008) adds to PBEsol the change in an atom's potential on losing half an electron, cut off to give the widest gap. It is self-consistent, without spin–orbit coupling. Against Tran and Blaha's measured gaps (2017), ours average 0.3 eV too wide for 32 semiconductors (at worst 1.0), and too narrow for five wide-gap oxides (0.5), seven wide-gap halides (1.0), and copper(I) oxide and halides (0.9). Quantum ESPRESSO's atomic code gives that change in the potential, and VASP the levels. Our own scripts trim the change, add it to the PAW data, choose the shells and radii, and find the band edges.", "caveats": ["Its base functional and its rule for d shells were kept here partly because the alternatives overshot measured gaps further, and this crystal may have been among those compared."]}, "caution": "Some of these results are doubtful; see the notes after them.", "values": {"band_gap_in_PBEsol-1/2_in_eV": 0.27, "excess_of_the_least_direct_gap_over_the_band_gap_in_PBEsol-1/2_in_eV": 0}, "structure": {"cell": {"a": 5.837, "b": 10.263, "c": 8.425}, "sites": [["Na", "4e", 0, 0.25, 0.162], ["B", "4e", 0, 0.25, 0.7556], ["B", "8h", 0, 0.1025, 0.6513], ["B", "8h", 0, 0.1453, 0.8964], ["B", "8h", 0, 0.1648, 0.4523], ["B", "16j", 0.1605, 0.047, 0.3344], ["B", "16j", 0.2473, 0.0815, 0.5357]], "relaxed_in": "r²SCAN", "starting_structure": "a calculated one from the Materials Project"}, "notes_on_the_results": {"notes": ["Band gap in PBEsol-1/2, by VASP, on the structure that r²SCAN gave: 0.27 eV, direct, at the zone-boundary point k = (0, 1, 0). The crystal's ground state gave it no gap, and this method can open one in a real semimetal too, since it overshoots most semiconductors' gaps and leaves out spin–orbit coupling. In our tests it gave two of four real semimetals about 0.6 eV. Here k is in the reciprocal axes of the conventional cell.", "In plain PBEsol, the valence top's projection on the atoms' orbitals is 88% B p. A quarter of an electron was taken from B 2p, since its atoms are bonded to corrected atoms and share the hole with them.", "The radius was scanned on a coarser k-mesh, where plain PBEsol gives a gap of 0.11 eV. With B 2p's potential cut off at 1.42, 1.66 and 1.94 Å, the gap is 0.23, 0.25 and 0.09 eV, so 1.56 Å was taken, at the peak of a curve through those.", "With the correction, the projection is 97% B p at the valence top, and 85% B p at the conduction bottom. Both edges have much B p in them. The correction lowers all of a shell's orbitals alike, so the method is unreliable for such a gap.", "Band gap in r²SCAN itself, by our DFT code in the ground state: none, as the valence and conduction bands overlap, by at least 0.03 eV. The valence bands' top is at a point near k = (0, 0.98, 0.11), and the conduction bands' bottom at a point near k = (0.07, 0.93, 0). The bands cross or nearly do, for instance at a point near k = (0, 0.97, 0.1)."], "on_the_method": {"caveats": ["With the correction, the projection is 97% B p at the valence top, and 85% B p at the conduction bottom. Both edges have much B p in them. The correction lowers all of a shell's orbitals alike, so the method is unreliable for such a gap.", "The crystal's ground state gave it no gap, and this method can open one in a real semimetal too, since it overshoots most semiconductors' gaps and leaves out spin–orbit coupling. In our tests it gave two of four real semimetals about 0.6 eV."]}}, "run_times": {"this_calculation": ["VASP, PBEsol-1/2 ground state and band-edge search, with the coarser runs that choose the correction (32 atoms, 96 k-points): 3.9 min on 16 vCPUs (Intel Xeon)."]}}